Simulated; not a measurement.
{"formula": "CoSe2", "space_group": "Pa-3", "property": "relaxed structure and ground state", "method": {"name": "LAK", "program": "VASP 6.6.1", "in_general": "The crystal is relaxed with density functional theory in VASP, a plane-wave PAW code, using LAK, a meta-GGA functional, with spin. DFT starts from a learned potential's guess (PET-MAD or PET-OMat) where that lies near the starting structure, and from the starting structure too where the guess goes far. A few collinear magnetic orders are tried wherever a moment survives, and the relaxation keeps the starting symmetry unless such an order lowers it. All this is at 0 K, for perfectly ordered crystals, without zero-point energy, spin–orbit coupling, a Hubbard U or long-range dispersion forces. VASP gives the energies, forces and stresses, and our own optimiser moves the atoms and the cell, with the stress corrected for the finite cutoff."}, "caution": "Some of these results are doubtful; see the notes after them.", "structure": {"cell": {"a": 6.263}, "sites": [["Co", "4a", 0, 0, 0], ["Se", "8c", 0.3904, 0.3904, 0.3904]], "relaxed_in": "LAK", "starting_structure": "a measured one from the Crystallography Open Database", "before_relaxation": {"space_group": "Pa-3", "cell": {"a": 5.859}, "sites": [["Co", "4a", 0, 0, 0], ["Se", "8c", 0.3795, 0.3795, 0.3795]]}}, "values": {"volume_Å3_per_atom": 20.48, "density_g_per_cm3": 5.86, "formation_energy_eV_per_atom": -0.253, "band_gap_eV": 0.22, "least_direct_gap_eV": 0.31, "magnetic_order": "antiferromagnetic", "net_spin_moment_μB_per_formula_unit": 0.0, "largest_atomic_spin_moment_μB": 2.45}, "measured": ["Measured at an unlisted temperature: a = 5.859 Å (Acta Chemica Scandinavica, 1969; COD 9012536). The relaxed volume is 22.1% larger. In the measured cell, the relaxed fractional coordinates put every atom within 0.12 Å of its measured place. One Se atom's nearest Se in the measured crystal lies at 2.45 Å, and in the relaxed one those two lie 2.38 Å apart. Either the calculation or the measurement may be at fault, since published coordinates are often much less sure than the cell."], "notes_on_the_results": {"notes": ["Relaxed CoSe₂: space group Pa-3, 12 atoms in the primitive cell, 20.48 Å³ per atom, 5.86 g/cm³", "Neighbours: Co has 6 Se at 2.63 Å [CoSe₆ octahedron, angles 86 to 94°]. Se has 1 Se at 2.38 Å and 3 Co at 2.63 Å.", "Formation energy: −0.253 eV per atom, from ferromagnetic fcc Co (space group Fm-3m; LAK puts this form 66 meV per atom lower than hcp Co) and trigonal Se (space group P3_121).", "Magnetism: undecided, since the states that were compared may fill their orbitals differently. The results here are for the one that ends lowest, which is antiferromagnetic, with no net moment. Spins are opposed in 2/3 of the Co–Co pairs at 4.43 Å and in none at 6.26 Å. The spins form alternating (100) layers, 3.1 Å apart. The moments within atomic spheres, whose radii are about 0.4 of each atom's shortest bond and so grow with it, are Co ±2.45 μB.", "This is the lowest state found from 18 collinear starts. On one structure close to the final one, rougher runs with fewer k-points give the states these energies in meV per Co, by the share of Co–Co pairs that are opposed: this order (2/3 at 4.43 Å and none at 6.26 Å), −124; 2/3 at 4.43 Å and 1/3 at 6.26 Å, −113; half at 4.43 Å and all at 6.26 Å, −97; 1/3 at 4.43 Å and 1/3 at 6.26 Å, −74; parallel, 0. With each relaxed and with the full k-points, this state lies 124 meV per Co below parallel spins.", "This order drops a symmetry axis through the Co ions, whose partly filled d level can then take a filling of its orbitals that parallel spins may have missed. So its difference from parallel spins may not be a coupling of the spins and isn't counted as one, and the order is in doubt.", "This order strains the crystal by up to 1.3% and shifts atoms by up to 0.02 Å, which is averaged out in the structure above. Before that averaging, Co has 6 Se (2 at 2.58, 2 at 2.65 and 2 at 2.66 Å).", "Band gap (LAK): 0.22 eV, indirect, from X to R. The least direct gap is 0.31 eV, at X."], "on_the_method": {"caveats": ["This order drops a symmetry axis through the Co ions, whose partly filled d level can then take a filling of its orbitals that parallel spins may have missed. So its difference from parallel spins may not be a coupling of the spins and isn't counted as one, and the order is in doubt."]}}, "run_times": {"this_calculation": ["VASP, LAK single point, 10 runs (12 atoms, light settings): from 2.4 min (108 k-points) to 13 min (108 k-points, spin-polarised) on 4 vCPUs (AMD EPYC), summing to 63 min.", "VASP, LAK single point, 16 runs (spin-polarised): from 3.1 min (12 atoms, 108 k-points, light settings) to 19 min (24 atoms, 64 k-points, light settings) on 16 vCPUs, summing to 2.8 h.", "The learned potential PET-OMat, finite-difference Hessian to precondition DFT's relaxation, 8 runs: from 7 s (12 atoms) to 10 s (24 atoms) on 4 vCPUs, summing to 69 s.", "VASP, LAK relaxation, 8 runs (spin-polarised): from 6.6 min (12 atoms, 5×5×5 k-mesh, 3 steps) to 89 min (24 atoms, 48 k-points, 12 steps) on 16 vCPUs, summing to 4.1 h.", "VASP, LAK single point with band energies (12 atoms, 96 k-points, bands at 146 k-points, spin-polarised): 16 min on 16 vCPUs (Intel Xeon).", "Together these used 118 vCPU-hours."]}}